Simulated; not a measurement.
{"formula": "C22H30N4O12Zn3", "space_group": "P-1", "property": "Bader charges", "method": {"name": "r²SCAN+rVV10, with Bader's analysis of the density", "program": "our DFT code", "known_error": "In our tests on over 100 crystals, our DFT code's and VASP's mean charges of an element differed by 0.01 e in the median, and by about 0.3 e at most, in perchlorates, where our DFT code's match a calculation with all the electrons."}, "notes": ["Sites are numbered by element in the order of the structure's list, and are given only where an element's atoms differ by 0.05 e or more.", "A Bader charge is not an oxidation state: in a salt it's usually smaller, and in an alloy it also counts how the atoms share the space.", "Our own script averages the atoms' charges, and gives any maximum of the density on a bond between two like atoms of a non-metal or metalloid to those atoms.", "The remaining notes are on the crystal's structure and ground state.", "The gap in r²SCAN+rVV10 is typically 20 to 30% too narrow, by our tests."], "values": {"mean_charges_e": {"N": -1.32, "H": 0.08, "Zn": 1.38, "C": 0.64, "O": -1.27}, "charges_of_unlike_sites_e": {"H1": 0.05, "H2": 0.08, "H3": 0.08, "H4": 0.07, "H5": 0.02, "H6": 0.07, "H7": 0.03, "H8": 0.05, "H9": 0.11, "H10": 0.04, "H11": 0.09, "H12": 0.18, "H13": 0.14, "H14": 0.03, "H15": 0.1, "Zn1": 1.47, "Zn2": 1.34, "C1": -0.05, "C2": 1.67, "C3": 1.71, "C4": 0.01, "C5": -0.06, "C6": 1.02, "C7": 0.29, "C8": 1.7, "C9": -0.04, "C10": 0.36, "C11": 0.43}, "mean_basin_volumes_Å3": {"N": 12.7, "H": 6.1, "Zn": 9.9, "C": 8.8, "O": 16.0}}, "structure": {"cell": {"a": 8.245, "b": 9.428, "c": 9.905, "alpha": 69.18, "beta": 70.4, "gamma": 71.62}, "sites": [["N", "2i", 0.3192, 0.3073, 0.491], ["N", "2i", 0.3814, 0.5341, 0.3513], ["H", "2i", 0.0114, 0.305, 0.2505], ["H", "2i", 0.04, 0.6631, 0.4315], ["H", "2i", 0.0857, 0.143, 0.3942], ["H", "2i", 0.1287, 0.5106, -0.0007], ["H", "2i", 0.1396, 0.7652, 0.5777], ["H", "2i", 0.2212, 0.6685, 0.9779], ["H", "2i", 0.2205, 0.5084, 0.1381], ["H", "2i", 0.2917, 0.7669, 0.3574], ["H", "2i", 0.2942, 0.737, 0.1893], ["H", "2i", 0.3359, 0.2337, 0.2104], ["H", "2i", 0.3311, 0.1486, 0.081], ["H", "2i", 0.339, 0.5403, 0.7221], ["H", "2i", 0.4155, 0.828, 0.5465], ["H", "2i", 0.4467, 0.2999, 0.0185], ["H", "2i", 0.4953, 0.723, 0.2296], ["Zn", "1a", 0, 0, 0], ["Zn", "2i", 0.2308, 0.1522, 0.6774], ["C", "2i", 0.0216, 0.7981, 0.6616], ["C", "2i", 0.0279, 0.3382, 0.8606], ["C", "2i", 0.049, 0.9107, 0.7235], ["C", "2i", 0.0672, 0.537, 0.4679], ["C", "2i", 0.1454, 0.5832, 0.0558], ["C", "2i", 0.2496, 0.4598, 0.4405], ["C", "2i", 0.3633, 0.7004, 0.2768], ["C", "2i", 0.4235, 0.9207, 0.8582], ["C", "2i", 0.4137, 0.199, 0.1095], ["C", "2i", 0.4621, 0.5742, 0.6577], ["C", "2i", 0.4977, 0.2855, 0.4295], ["O", "2i", 0.028, 0.0925, 0.1429], ["O", "2i", 0.0236, 0.215, 0.83], ["O", "2i", 0.1473, 0.0032, 0.6335], ["O", "2i", 0.1623, 0.3891, 0.8154], ["O", "2i", 0.2767, 0.9094, 0.9492], ["O", "2i", 0.4466, 0.0286, 0.7359]], "relaxed_in": "r²SCAN+rVV10", "starting_structure": "a measured one from the Crystallography Open Database"}, "ground_state": {"method": "r²SCAN+rVV10", "program": "our DFT code", "energy_above_hull_meV_per_atom": 134, "magnetic_order": "none"}, "notes_on_the_results": {"notes": ["The remaining notes are on the crystal's structure and ground state.", "Its volume ends 5% smaller than in the measured structure from which it began. The calculation leaves out thermal and zero-point expansion."]}, "run_times": {"this_property": ["Our DFT code, r²SCAN+rVV10 single point with Bader charges (71 atoms, 72 k-points): 65 s on 16 vCPUs (AMD EPYC)."]}}